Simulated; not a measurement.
{"formula": "MgNi2F6", "space_group": "P-31m", "property": "orbital make-up of the electronic states", "method": {"name": "r²SCAN+U (U = 2.4 eV on Ni), with Löwdin's projections of the states", "program": "our DFT code", "known_error": "In our tests on eleven compounds of Cr to Ni, VASP's U, which acts on other orbitals than our DFT code's, gave the d states 1 to 9 points more of the valence edge, in one made the lowest empty state another band's, and moved the d states' centre up by up to 0.4 eV and the anion's p down by up to 0.6 in the five where those were compared, while another choice of orbitals often changes a share by 10 to 60% of itself."}, "notes": ["Our DFT code projects the states on free atoms' orbitals, made orthogonal by Löwdin's method, and our own script averages over energy, so counts and shares are approximate.", "A shell's centre is the mean energy of the middle 80% of its filled states, over all its element's atoms, and its marks are the means around their 10% and 90% points. Its count includes its share of the bonds, so a formally empty shell has one too.", "What a shell has below the lowest energy that is counted, as in the 2s bands of N, O and F, is left out, so its count can be short.", "Energies are from the valence-band top, and states are counted down to −12 eV. A shell may have gaps between its marks, so its centre is a mean and needn't be a level. Weight in a distant band can pull a mark far out, and the centre too.", "The U lowers the filled states of the shell that it acts on and raises the empty ones, so these figures depend on its size.", "The shares of the highest filled and the lowest empty state are means over any states that are degenerate with them. Those within 0.3 eV can differ, since a flatter band nearby can outweigh that state.", "The rest of the states lies in shells that aren't named, such as most elements' outer s, or in no orbital, as between the atoms. Most metals' empty p shells aren't projected on, so their neighbours' counts and shares take in part of that weight.", "The remaining notes are on the crystal's structure and ground state.", "In our tests on five chlorides and bromides, the gap in r²SCAN with a U was up to 1.5 eV too narrow. We have tested no fluoride, whose gap may be several eV too narrow.", "r²SCAN+U can choose the wrong magnetic order, or give one to a crystal that really has none."], "caution": "The crystal's structure or ground state is in some doubt; see the notes after the results.", "structure": {"cell": {"a": 5.041, "c": 4.436}, "sites": [["Mg", "1a", 0, 0, 0], ["Ni", "2d", "1/3", "2/3", 0.5], ["F", "6k", 0.3305, 0, 0.2554]], "relaxed_in": "r²SCAN+U (U = 2.4 eV on Ni)", "starting_structure": "a calculated one from the Alexandria database"}, "values": {"filled_shells": {"Ni 3d": {"electrons_per_atom": 8.1, "centre_eV": -1.53, "lower_mark_eV": -4.7, "upper_mark_eV": -0.2}, "F 2p": {"electrons_per_atom": 5.8, "centre_eV": -2.99, "lower_mark_eV": -4.9, "upper_mark_eV": -0.9}}, "shares_within_0.3_eV_of_the_valence_band_top_percent": {"Ni 3d": 70, "F 2p": 30}, "shares_within_0.3_eV_of_the_conduction_band_bottom_percent": {"Ni 3d": 89, "F 2p": 9, "the rest": 2}, "shares_of_the_highest_filled_state_percent": {"Ni 3d": 73, "F 2p": 27}, "shares_of_the_lowest_empty_state_percent": {"Ni 3d": 89, "F 2p": 7, "the rest": 4}}, "ground_state": {"method": "r²SCAN+U", "program": "our DFT code", "energy_above_hull_meV_per_atom": 28, "magnetic_order": "antiferromagnetic", "kind_of_order_is_decided_in_this_method": false}, "notes_on_the_results": {"notes": ["The remaining notes are on the crystal's structure and ground state.", "The magnetic order is undecided, since the lowest states are too close to rank with confidence.", "The gap depends on the order: in r²SCAN+U and on the same k-points, another state, with a net moment of 4.0 μB per formula unit, has a gap that is 0.15 eV narrower."]}, "run_times": {"this_property": ["Our DFT code, r²SCAN+U single point with density of states (18 atoms, 108 k-points, 1,183-point k-mesh for the density of states, spin-polarised): 21 s on 16 vCPUs (AMD EPYC)."]}}